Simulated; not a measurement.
{"formula": "TiTaN", "space_group": "Pnma", "property": "plasma frequency and Fermi velocity", "method": {"name": "r²SCAN", "program": "The DFT code and BoltzTraP2 26.3.1", "known_error": "In our tests on 28 metals, its plasma frequencies missed the measured ones by 13% in the median and were mostly too high, most of all in the magnets Fe and FeSn, at 1.7 and 2.6 times the measured."}, "notes": ["BoltzTraP2 interpolated the bands from 615 irreducible k-points. The sums over the Fermi surface are at 300 K, without spin–orbit coupling. The plasma frequency is Drude's, unscreened. All electrons are taken to have one mean free path λ, which isn't calculated. Correlations that make electrons heavier are left out."], "structure": {"cell": {"a": 11.651, "b": 4.411, "c": 2.98}, "sites": [["Ti", "4c", 0.1885, 0.25, 0.1232], ["Ta", "4c", 0.4399, 0.25, 0.1385], ["N", "4c", 0.309, 0.25, 0.6349]], "relaxed_in": "r²SCAN", "starting_structure": "a calculated one from the Alexandria database"}, "values": {"plasma_frequency_eV": 3.2, "rms_fermi_velocity_1e5_m_per_s": 4.26, "resistivity_times_mean_free_path_1e-16_ohm_m2": 21.7, "lowest_plasma_frequency_eV": 2.61, "highest_plasma_frequency_eV": 3.6, "resistivity_times_mean_free_path_along_best_axis_1e-16_ohm_m2": 17.7, "resistivity_times_mean_free_path_along_worst_axis_1e-16_ohm_m2": 29.9}, "ground_state": {"method": "r²SCAN", "program": "dft", "energy_above_hull_meV_per_atom": 55, "magnetic_order": "none"}, "notes_on_the_results": {"notes": ["The plasma frequency is 3.60 eV along a, 3.32 along c and 2.61 along b, with a root mean square of 3.20. On their own k-mesh, these sums have 0.28 states per eV and atom at the Fermi level.", "The resistivity times λ is 17.7 × 10⁻¹⁶ Ω m² along a, 20.5 along c and 29.9 along b, with a harmonic mean of 21.7."]}, "run_times": {"this_property": ["r²SCAN single point with band energies, 5 runs (12 atoms, 280 k-points): from 10 s (bands at 96 k-points) to 23 s (bands at 615 k-points) on 16 vCPUs (AMD EPYC), summing to 79 s.", "BoltzTraP2, band interpolation and Boltzmann transport, 3 runs (12 atoms, 8 bands): from 6 s (96 irreducible k-points) to 8 s (615 irreducible k-points) on 4 vCPUs (AMD EPYC), summing to 20 s.", "Together these used 22 vCPU-minutes."]}}